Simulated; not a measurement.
{"title": "A matched pair for the selective deposition of Ru: Ru(tmm)(CO)₃, with hexyne as the inhibitor, on oxidised Co and on SiO₂", "precursor": "Ru(tmm)(CO)₃ [tricarbonyl(trimethylenemethane)ruthenium]", "inhibitor": "hexyne [3-hexyne]", "co-reactant": "H₂ [hydrogen]", "series": ["Selective deposition: Ru(tmm)(CO)₃ [tricarbonyl(trimethylenemethane)ruthenium], after hexyne [3-hexyne], on two surfaces. The first is each member in turn, and the second is amorphous SiO₂ with 4.1 OH per nm²", "Selective deposition: Ru(tmm)(CO)₃ [tricarbonyl(trimethylenemethane)ruthenium], after each inhibitor, on two surfaces. The first is wurtzite CoO(0001) with 5.7 bridging OH per nm² (a model of cobalt's native oxide), and the second is amorphous SiO₂ with 4.1 OH per nm²"], "method": "Plane-wave PAW DFT, on periodic slabs. Learned potentials quenched any glass and proposed the poses and paths, and r²SCAN+rVV10 refined the lowest, so it gives the structures, bond lengths and charges. The other functionals' energies are single points on those structures, with hybrids only where the slab has a gap. A lower pose or path may exist, and only a few sorts of first reaction were searched. On a layer those were up to three sorts at what is left of the surface, and one attack on the inhibitor.", "known_errors": "Such calculations failed our test of whether they predict a measured selectivity. A kinetic rule, which we fixed beforehand, turned their energies into a call of growth on one surface, on the other, or with no selectivity. It was right for 22 of 50 published cases (44%), where always saying “no selectivity” is right for 25. Of the 25 selective cases it got 6 and had 3 backwards, and it called 9 of the other 25 selective. Where all the functionals agreed it was right for 19 of 38. On 24 further cases it got 11, as does that same guess. This tests the slabs, the energies and that rule together, and says nothing of any one energy's accuracy. The simpler comparisons of rates that are given here weren't tested themselves, and neither they nor the methods' agreement should be read as a forecast of whether or where a film grows. Each surface is one small, ideal patch, which is taken to stay as it is. A rate is that of the most reactive site that was found, however scarce, so a face with few such sites can seem as reactive as one with many. Steps, grain boundaries, dirt, later reactions, the precursor's decomposition in the gas and the growth of nuclei are left out, so a ratio of first steps' rates isn't a film's selectivity. This method's transition states missed our check against measurements: r²SCAN+rVV10 put 18 of 19, mostly of small molecules on silicon and metals, lower against the gas than experiments do, and was off by 0.38 eV on average (76% of their mean size, or 3.7 decades in a rate at 250 °C), and rev-vdW-DF2 by 0.30 eV (59%). A second check judged r²SCAN+rVV10's mean errors by pass marks that we fixed beforehand. Its measurements are mostly of small molecules, and its desorptions mostly of weakly bound ones, near 200 K. The 55 free-energy barriers to desorption from metals were 22% off, mostly too high, which passes, but is no better than guessing one value for all (rev-vdW-DF2 was 30% off, mostly too low, and misses). Without Au and Ag r²SCAN+rVV10's error is 32%, which would miss. The 31 on bare oxides and graphite were 18% off, which passes (rev-vdW-DF2 was 29% off, and misses). The 20 prefactors of desorption were 1.5 decades off, mostly too high, which only just passes, but is no better than guessing one value for all. The 16 free-energy barriers to a first reaction on metals were 26% off, mostly too low, which misses (rev-vdW-DF2 was 26% off, mostly too low, and misses). The 14 free-energy barriers to a layer's decomposition on metals were 51% off, mostly too high, which misses, and is no better than guessing one value for all (rev-vdW-DF2 was 50% off, and misses). The worst was four times too high, in a perfect layer that left its fragments no free site, and 3 more layers gave no value. The 10 chances that a precursor reacts at a collision were 4.2 decades off, too high in 8, which misses, and is no better than guessing one value for all (rev-vdW-DF2 was 4.0 decades off, too high in 8, and misses). About half of those references are our estimates from the dose that saturates a face, whereas the calculation is for its best site. The 12 chances that H₂ or CH₄ reacts at a collision with a metal were 1.6 decades off, too high in 12, which passes (rev-vdW-DF2 was 1.0 decades off, too high in 10, and passes). The 43 full layers' densities were 27% off, which misses. On metals the outcome was right for 42 of 43 molecules that react on heating, and 18 of 27 that leave whole, which misses. Another 5 of its slowest cases hadn't ended. No rate was checked for a precursor of Mo, Ru or Hf, on a native oxide, or for any precursor on a layer. On the cobalt oxide, rev-vdW-DF2 and optB88-vdW nearly close the slab's gap (to 0.1 and 0.2 eV, against 0.9 in r²SCAN+rVV10 and 2.6 in HSE06-D3(BJ)), so their values there deserve less trust. For two layers' loss by heat they put the products 0.4 to 1.1 eV (18 to 36%) below r²SCAN+rVV10's, where HSE06-D3(BJ) put them 0.3 eV above. The SiO₂ slab isn't in its lowest form. The values here count from the slab as it was prepared, unless they say otherwise.", "definitions": "Energies are electronic ones, in eV, with no zero-point term. A binding energy, a top and a reaction energy count from the surface and the molecule apart, and are negative where they lie lower. A reaction's top is its highest saddle, or what stands in for one, and its products may lie higher still. Its barrier is that top above the whole molecule's bound state, as it's given. No barrier was searched between that state and the gas or a path's start, so the desorption barrier is taken as the binding's size. A reaction's values are those of the site where its path was followed, and its product may lie lower at another. A table of the fastest reaction's rates takes each method's own fastest at each temperature. But on a layer each reaction's way in from the gas was followed too, and gives the top where it's the harder step. A layer's loss counts from the intact layer, with any co-reactant apart. It's that of one of the better-held molecules, so a weaker one may go sooner, and the last ones later. A method that has no value for it is given r²SCAN+rVV10's in the fates. Those and the uptakes are a freshly dosed layer's, before any co-reactant. A star marks what is bound to the surface, and ·H a molecule or ligand that has taken up a hydrogen.", "rates": {"about": "Rates are by transition-state theory, from each named method's energies on r²SCAN+rVV10's structures, with a value for each temperature. The spread is the range of the methods' logarithms. rev-vdW-DF2 and optB88-vdW are close kin, so their agreement shows little. Gases are ideal, with their translation, rigid rotation, symmetry number and spin. Calculated vibrations are r²SCAN+rVV10's harmonic ones, of the whole molecule and of the surface's light atoms that it engages. A small imaginary one counts as real, and any under 50 cm⁻¹ is raised to that. Vibrations from the clean face are r²SCAN+rVV10's harmonic ones for the same sort of state without the inhibitor, so they leave out any entropy that crowding takes. Estimated vibrations come from a rule of ours, which turns a gas's rigid motions into soft vibrations and is fitted to calculated ones, so their prefactors are only typical ones. On 919 calculated states, most of them outside that fit, it misses the free energy's thermal part by 12% on average (about 13-fold in a rate at 280 °C), and by far more with bulky ligands, so it's shifted to match a like calculated state where there is one. For a bulky precursor that is bonded or reacting on an insulator's layer, that shift instead comes from fits of ours to how tightly its structure is held, made on about 4,000 calculated states. With each face left out in turn, they miss those states' thermal part by 5% on average (about threefold in a rate at 250 °C). They're less sure in the most crowded states, and at a top that is no saddle. Every site is taken to cover 0.2 nm², to match the calculated one, to ignore its neighbours and to trap each molecule that strikes it while it's empty. Desorption follows from that by detailed balance. “At once” marks a constant over kT/h, about 10¹³ s⁻¹, where this theory fails and no spread is given. A reaction's rate is how fast an unreacted site is converted for good, if that were its only reaction. A product can fall back until its by-product leaves, or until a further step uses it up, which is assumed to take a second. Only the time that a site spends unreacted is counted, so a rate can exceed that step's. A layer's group that leaves as a molecule counts as lost only once it's in the gas. The rate includes the wait for a molecule, so it can't exceed the collisions, and methods that all reach that limit may still differ on the barrier. Tunnelling, other conformers and a weakly bound molecule's free gliding are left out, so the spread isn't the whole error. These are single steps on an ideal face, and not rates of growth.", "celsius": [150, 250, 350], "pressures_Pa": {"precursor": 10, "inhibitor": 100, "co-reactant": 100}}, "surfaces": {"oxidised Co": {"is": "wurtzite CoO(0001) with 5.7 bridging OH per nm² (a model of cobalt's native oxide)", "note": "A real native oxide is disordered, has the metal beneath it, and is closer to Co(OH)₂ and rock-salt CoO, whose Co has six bonds. Wurtzite stands in for those because a rock-salt slab had several orbital states within about 0.1 eV, between which repeated runs differed. No Hubbard U is applied to Co.", "slab's_band_edges_from_the_vacuum_eV": {"r²SCAN+rVV10": {"highest_filled": -4.19, "lowest_empty": -3.25}, "HSE06-D3(BJ)": {"highest_filled": -5.26, "lowest_empty": -2.65}}}, "SiO₂": {"is": "amorphous SiO₂ with 4.1 OH per nm²", "note": "This is one patch of 1.5 nm² of one glass, whose sites differ from each other and from other patches'. It has strained small rings, and hollows about 5 Å deep.", "its_form_here": "These are the values of another form of the surface, 0.02 eV below the prepared one in r²SCAN+rVV10, to which it relaxed once a molecule was taken off.", "slab's_band_edges_from_the_vacuum_eV": {"r²SCAN+rVV10": {"highest_filled": -7.92, "lowest_empty": -1.73}, "HSE06-D3(BJ)": {"highest_filled": -8.86, "lowest_empty": -1.55}}}}, "precursor_on_the_clean_surfaces": {"oxidised Co": {"cell": "1.40 nm², 120 atoms before the gas, 1×1 k-points and 540 eV", "whole_molecule": {"shortest_distances_Å": {"its H to the face's Co": 2.53}, "bader_charge_of_the_bound_molecule_e": -0.04, "binding_energy_eV": {"r²SCAN+rVV10": -0.68, "rev-vdW-DF2": -0.44, "optB88-vdW": -0.66, "HSE06-D3(BJ)": -0.67, "spread": "0.24 eV (35%)"}, "vibrations": "calculated", "desorption": {"log10_prefactor_per_second_at_250_C": 17.1, "log10_rate_constant_per_second": {"r²SCAN+rVV10": [10.3, 11.6, 12.4], "rev-vdW-DF2": ["at once", "at once", "at once"], "optB88-vdW": [10.5, 11.7, 12.6], "HSE06-D3(BJ)": [10.3, 11.6, 12.5]}}}, "fastest_reaction_by_r²SCAN+rVV10_at_250_C": {"equation": "Ru(tmm)(CO)₃ → C₇H₅O₃Ru* + H*, by C–H scission, and then H₂O leaves to the gas, taking the face's OH with it", "sort": "scission of one of its C–H bonds", "lengths_at_its_top_Å": {"C–H, parting": 1.42, "H–O, forming": 1.23, "C–Co, forming": 2.12}, "barrier_eV": {"r²SCAN+rVV10": 0.91, "rev-vdW-DF2": 0.77, "optB88-vdW": 0.86, "HSE06-D3(BJ)": 0.93, "spread": "0.16 eV (18%)"}, "top_eV": {"r²SCAN+rVV10": 0.23, "rev-vdW-DF2": 0.33, "optB88-vdW": 0.2, "HSE06-D3(BJ)": 0.26, "spread": "0.13 eV (57%)"}, "desorption_barrier_of_the_by_product_eV": {"r²SCAN+rVV10": 1.34, "rev-vdW-DF2": 1.1, "optB88-vdW": 1.15, "HSE06-D3(BJ)": 1.38, "spread": "0.28 eV (21%)"}, "vibrations": "calculated and estimated", "log10_prefactor_per_second_at_250_C": 12.5}, "other_reactions": [{"equation": "O–H* + Ru(tmm)(CO)₃ → O–Ru(CO)₃(tmm·H)*"}, {"equation": "Ru(tmm)(CO)₃ → Ru(tmm)(CO)₂* + CO"}]}, "SiO₂": {"cell": "1.45 nm², 101 atoms before the gas, 1×1 k-points and 540 eV", "whole_molecule": {"shortest_distances_Å": {"its O to the face's H": 2.04}, "bader_charge_of_the_bound_molecule_e": 0.04, "binding_energy_eV": {"r²SCAN+rVV10": -0.86, "rev-vdW-DF2": -0.73, "optB88-vdW": -1.06, "HSE06-D3(BJ)": -0.93, "ωB97M-V": -0.89, "spread": "0.33 eV (38%)"}, "vibrations": "calculated", "desorption": {"log10_prefactor_per_second_at_250_C": 17.6, "log10_rate_constant_per_second": {"r²SCAN+rVV10": [8.8, 10.5, 11.6], "rev-vdW-DF2": [10.3, 11.7, 12.7], "optB88-vdW": [6.3, 8.5, 9.9], "HSE06-D3(BJ)": [7.9, 9.8, 11.0], "ωB97M-V": [8.4, 10.2, 11.4], "spread": [4.0, 3.2, 2.8]}}}, "fastest_reaction_by_r²SCAN+rVV10_at_250_C": {"equation": "O–H* + Ru(tmm)(CO)₃ → O–Ru(CO)₃(tmm·H)*", "doubts": ["Some of these results are doubtful; see the notes after them."], "sort": "addition of the face's O–H to its tmm ligand and its Ru", "lengths_at_its_top_Å": {"O–H, parting": 1.51, "H–C, forming": 1.3, "Ru–O, forming": 3.41}, "bader_charge_of_the_gas's_atoms_at_its_end_e": 0.73, "barrier_eV": {"r²SCAN+rVV10": 1.03, "rev-vdW-DF2": 0.96, "optB88-vdW": 0.96, "HSE06-D3(BJ)": 1.05, "ωB97M-V": 1.02, "spread": "0.09 eV (9%)"}, "top_eV": {"r²SCAN+rVV10": 0.17, "rev-vdW-DF2": 0.24, "optB88-vdW": -0.1, "HSE06-D3(BJ)": 0.12, "ωB97M-V": 0.13, "spread": "0.34 eV (200%)"}, "vibrations": "calculated", "log10_prefactor_per_second_at_250_C": 12.0, "notes_on_the_results": {"doubts": ["By r²SCAN+rVV10 at 250 °C its product mostly falls back, so its rate rests on the assumed further step, and would be higher if that is quicker.", "Its reaction energy is that of a lower form of the product, to which no way was calculated."]}}, "other_reactions": [{"equation": "Ru(tmm)(CO)₃ → Ru(tmm)(CO)₂* + CO", "doubts": ["Some of these results are doubtful; see the notes after them."], "notes_on_the_results": {"doubts": ["Its saddle is very loose, or another motion's."]}}]}}, "inhibitor_on_the_clean_surfaces": {"oxidised Co": {"cell": "1.40 nm², 120 atoms before the gas, 1×1 k-points and 540 eV", "whole_molecule": {"shortest_distances_Å": {"its H to the face's Co": 2.58}, "bader_charge_of_the_bound_molecule_e": -0.02, "binding_energy_eV": {"r²SCAN+rVV10": -0.75, "rev-vdW-DF2": -0.54, "optB88-vdW": -0.74, "HSE06-D3(BJ)": -0.7, "spread": "0.21 eV (28%)"}, "vibrations": "calculated", "desorption": {"log10_prefactor_per_second_at_250_C": 16.8, "log10_rate_constant_per_second": {"r²SCAN+rVV10": [8.9, 10.5, 11.5], "rev-vdW-DF2": [11.5, 12.5, "at once"], "optB88-vdW": [9.0, 10.5, 11.5], "HSE06-D3(BJ)": [9.5, 10.9, 11.9], "spread": [2.6, 2.0, null]}}}, "fastest_reaction_by_r²SCAN+rVV10_at_250_C": {"equation": "O–H* + hexyne → O–(hexyne·H)*", "doubts": ["Some of these results are doubtful; see the notes after them."], "sort": "addition of the face's O–H across its C≡C bond", "lengths_at_its_top_Å": {"O–H, parting": 0.97, "H–O, forming": 2.39, "O–C, forming": 2.28}, "bader_charge_of_the_gas's_atoms_at_its_end_e": 0.58, "barrier_eV": {"r²SCAN+rVV10": 1.15, "rev-vdW-DF2": 0.29, "optB88-vdW": 0.45, "HSE06-D3(BJ)": 2.3, "spread": "2.01 eV (175%)"}, "top_eV": {"r²SCAN+rVV10": 0.4, "rev-vdW-DF2": -0.25, "optB88-vdW": -0.3, "HSE06-D3(BJ)": 1.6, "spread": "1.90 eV (475%)"}, "reaction_energy_eV": {"r²SCAN+rVV10": -1.93, "rev-vdW-DF2": -1.84, "optB88-vdW": -1.93, "HSE06-D3(BJ)": -1.75, "spread": "0.18 eV (9%)"}, "vibrations": "calculated", "log10_prefactor_per_second_at_250_C": 11.1, "notes_on_the_results": {"doubts": ["Its top is that of an earlier step, on the one way that DFT traced back from its path's start, and another way might be lower.", "Its reaction energy is that of a lower form of the product, to which no way was calculated."]}}, "log10_rate_of_the_fastest_reaction_per_site_per_second": {"r²SCAN+rVV10": [-5.5, -4.5, -3.9], "rev-vdW-DF2": [2.3, 1.7, 0.7], "optB88-vdW": [2.8, 2.2, 1.4], "HSE06-D3(BJ)": [-19.8, -16.1, -13.6], "spread": [22.6, 18.3, 15.0]}}}, "inhibitor_layers": {"oxidised Co": {"form": "a layer of C₆H₁₁ from hexyne, held by C–O and C–Co bonds, in place of some of the face's H (hexyne + H* → C₆H₁₁*)", "molecules_in_the_cell": 4, "molecules_per_nm2": 2.8, "height_Å": 4.1, "bonds_to_the_face": {"C–Co": {"for_each_molecule": 0.8, "mean_Å": 2.15}, "C–O": {"for_each_molecule": 1.0, "mean_Å": 1.31}}, "share_of_the_face_hidden_from_above": 0.89, "widest_opening_from_above_Å": 1.8, "face's_protons_left_in_the_cell": {"O–H": 4}, "energy_of_adding_the_first_eV": {"r²SCAN+rVV10": -2.09, "rev-vdW-DF2": -1.9, "optB88-vdW": -2.04, "HSE06-D3(BJ)": -2.0, "spread": "0.19 eV (9%)"}, "loss_by_heat": {"equation": "C₆H₁₁O* + H* → C₆H₁₂O", "doubts": ["The C₆H₁₂O that leaves is the enol. The ketone wasn't searched, and may leave sooner.", "Some of these results are doubtful; see the notes after them."], "top_eV": {"r²SCAN+rVV10": 1.92, "rev-vdW-DF2": 1.56, "optB88-vdW": 1.6, "HSE06-D3(BJ)": 2.09, "spread": "0.53 eV (28%)"}, "reaction_energy_with_the_by_product_in_the_gas_eV": {"r²SCAN+rVV10": 2.73, "rev-vdW-DF2": 2.03, "optB88-vdW": 2.41, "HSE06-D3(BJ)": 2.81, "spread": "0.78 eV (29%)"}, "vibrations": "calculated", "log10_rate_per_molecule_per_second": {"r²SCAN+rVV10": [-12.0, -6.0, -2.2], "rev-vdW-DF2": [-4.9, -1.3, 1.1], "optB88-vdW": [-8.2, -2.9, 0.4], "HSE06-D3(BJ)": [-13.0, -6.9, -3.3], "spread": [8.1, 5.6]}, "notes_on_the_results": {"doubts": ["Its saddle is very loose, or another motion's."]}}, "loss_by_H₂": {"equation": "C₆H₁₁O* + H₂ → C₆H₁₂O + H*", "doubts": ["The C₆H₁₂O that leaves is the enol. The ketone wasn't searched, and may leave sooner."], "top_eV": {"r²SCAN+rVV10": 0.9, "rev-vdW-DF2": 0.92, "optB88-vdW": 0.97, "HSE06-D3(BJ)": 0.92, "spread": "0.07 eV (8%)"}, "note": "In r²SCAN+rVV10 its top is crossed far faster than this, and the rate is set by the escape of what leaves.", "reaction_energy_with_the_by_product_adsorbed_eV": {"r²SCAN+rVV10": 0.34, "rev-vdW-DF2": 0.29, "optB88-vdW": 0.3, "HSE06-D3(BJ)": 0.23, "spread": "0.11 eV (32%)"}, "reaction_energy_with_the_by_product_in_the_gas_eV": {"r²SCAN+rVV10": 1.87, "rev-vdW-DF2": 1.5, "optB88-vdW": 1.84, "HSE06-D3(BJ)": 1.82, "spread": "0.37 eV (20%)"}, "the_same_with_the_product_settled_to_a_lower_form_which_the_rates_do_not_use_eV": {"r²SCAN+rVV10": 1.58, "rev-vdW-DF2": 1.08, "optB88-vdW": 1.44, "HSE06-D3(BJ)": 1.46, "spread": "0.50 eV (32%)"}, "vibrations": "calculated"}, "notes_on_the_results": {"doubts": ["By r²SCAN+rVV10 this form wouldn't be taken up in 100 s at 100 Pa and then stay for a second, between 100 and 300 °C, so the layer may not form."]}}, "SiO₂": {"form": "a layer of C₆H₁₁ from hexyne, held by C–O bonds, in place of some of the face's H (hexyne + H* → C₆H₁₁*)", "doubts": ["Some of these results are doubtful; see the notes after them."], "molecules_in_the_cell": 5, "molecules_per_nm2": 3.4, "bonds_to_the_face": {"C–O": {"for_each_molecule": 1.0, "mean_Å": 1.39}}, "share_of_the_face_hidden_from_above": 0.94, "widest_opening_from_above_Å": 1.2, "widest_opening_with_one_missing_Å": 4.1, "face's_protons_left_in_the_cell": {"O–H": 1}, "energy_of_adding_the_first_eV": {"r²SCAN+rVV10": -1.68, "rev-vdW-DF2": -1.61, "optB88-vdW": -1.79, "HSE06-D3(BJ)": -1.78, "ωB97M-V": -1.64, "spread": "0.18 eV (11%)"}, "notes_on_the_results": {"doubts": ["By r²SCAN+rVV10 this form wouldn't be taken up in 100 s at 100 Pa and then stay for a second, between 100 and 300 °C, so the layer may not form.", "The layer with a hole lies 0.3 eV above the best packing of as many molecules, and one of its face's atoms is 1.6 Å from its place on the clean face. So the hole may be more reactive than a site that was never filled."]}}}, "precursor_on_a_full_layer": {"oxidised Co": {"note": "These take the layer as given, though r²SCAN+rVV10 doesn't show it to stay at 150 or 250 or 350 °C.", "cell": "1.40 nm², with 184 atoms in the slab and its layer, 1×1 k-points and a cutoff of 540 eV", "not_searched": ["No attack on the inhibitor was searched, since none of the usual sorts suits it and this precursor."], "whole_molecule": {"shortest_distances_Å": {"its O to an inhibitor's H": 2.45}, "bader_charge_of_the_bound_molecule_e": -0.01, "binding_energy_eV": {"r²SCAN+rVV10": -0.4, "rev-vdW-DF2": -0.31, "optB88-vdW": -0.51, "HSE06-D3(BJ)": -0.37, "spread": "0.20 eV (50%)"}, "vibrations": "estimated", "desorption": {"log10_rate_constant_per_second": {"r²SCAN+rVV10": ["at once", "at once", "at once"], "rev-vdW-DF2": ["at once", "at once", "at once"], "optB88-vdW": [12.8, "at once", "at once"], "HSE06-D3(BJ)": ["at once", "at once", "at once"]}}}, "fastest_reaction_by_r²SCAN+rVV10_at_250_C": {"equation": "Ru(tmm)(CO)₃ → C₇H₅O₃Ru* + H*, by C–H scission, and then H₂O leaves to the gas", "doubts": ["Some of these results are doubtful; see the notes after them."], "sort": "scission of one of its C–H bonds", "lengths_at_its_top_Å": {"C–H, parting": 1.4, "H–O, forming": 1.23, "C–Co, forming": 2.08}, "barrier_eV": {"r²SCAN+rVV10": 2.66, "rev-vdW-DF2": 2.61, "optB88-vdW": 2.59, "HSE06-D3(BJ)": 2.89, "spread": "0.30 eV (11%)"}, "top_eV": {"r²SCAN+rVV10": 2.26, "rev-vdW-DF2": 2.3, "optB88-vdW": 2.08, "HSE06-D3(BJ)": 2.52, "spread": "0.44 eV (19%)"}, "reaction_energy_with_the_by_product_in_the_gas_eV": {"r²SCAN+rVV10": 3.44, "rev-vdW-DF2": 3.14, "optB88-vdW": 2.99, "HSE06-D3(BJ)": 3.58, "spread": "0.59 eV (17%)"}, "desorption_barrier_of_the_by_product_eV": {"r²SCAN+rVV10": 1.31, "rev-vdW-DF2": 0.98, "optB88-vdW": 1.06, "HSE06-D3(BJ)": 1.24, "spread": "0.33 eV (25%)"}, "vibrations": "from the clean face and estimated", "log10_prefactor_per_second_at_250_C": 11.9, "notes_on_the_results": {"doubts": ["Its saddle wasn't followed down to the reactants and the products."]}}, "log10_rate_of_the_fastest_reaction_per_site_per_second": {"rev-vdW-DF2": [-34.0, -26.9, -22.1], "optB88-vdW": [-32.3, -25.5, -20.9], "HSE06-D3(BJ)": [-39.2, -31.2, -25.7]}}, "SiO₂": "It wasn't calculated, since this layer isn't shown to stay at any of these temperatures, by any of the methods."}, "precursor_on_a_layer_with_one_molecule_missing": {"oxidised Co": {"note": "These take the layer as given, though r²SCAN+rVV10 doesn't show it to stay at 150 or 250 or 350 °C.", "cell": "1.40 nm², with 168 atoms in the slab and its layer, 1×1 k-points and a cutoff of 540 eV", "not_searched": ["No attack on the inhibitor was searched, since none of the usual sorts suits it and this precursor."], "whole_molecule": {"shortest_distances_Å": {"its O to the face's H": 2.21}, "height_of_its_Ru_above_the_undisturbed_layer's_highest_heavy_atom_Å": -0.5, "bader_charge_of_the_bound_molecule_e": -0.03, "binding_energy_eV": {"r²SCAN+rVV10": -0.7, "rev-vdW-DF2": -0.47, "optB88-vdW": -0.8, "HSE06-D3(BJ)": -0.68, "spread": "0.33 eV (47%)"}, "vibrations": "estimated", "desorption": {"log10_prefactor_per_second_at_250_C": 17.6, "log10_rate_constant_per_second": {"r²SCAN+rVV10": [10.5, 11.9, 12.8], "rev-vdW-DF2": ["at once", "at once", "at once"], "optB88-vdW": [9.3, 10.9, 12.0], "HSE06-D3(BJ)": [10.8, 12.1, 13.0]}}}, "fastest_reaction_by_r²SCAN+rVV10_at_250_C": {"equation": "Ru(tmm)(CO)₃ → Ru(tmm)(CO)₂* + CO", "doubts": ["Its by-product was started where a simple model of dispersion holds it well, so it may bind more strongly elsewhere on the surface.", "Some of these results are doubtful; see the notes after them."], "sort": "loss of its CO to the gas", "lengths_at_its_top_Å": {"Ru–C, parting": 2.71, "Ru–O, forming": 2.39}, "barrier_eV": {"r²SCAN+rVV10": 1.73, "rev-vdW-DF2": 1.52, "optB88-vdW": 1.5, "HSE06-D3(BJ)": 2.28, "spread": "0.78 eV (45%)"}, "top_eV": {"r²SCAN+rVV10": 1.02, "rev-vdW-DF2": 1.04, "optB88-vdW": 0.7, "HSE06-D3(BJ)": 1.61, "spread": "0.91 eV (89%)"}, "reaction_energy_with_the_by_product_in_the_gas_eV": {"r²SCAN+rVV10": 0.53, "rev-vdW-DF2": 0.62, "optB88-vdW": 0.28, "HSE06-D3(BJ)": 0.54, "spread": "0.34 eV (64%)"}, "desorption_barrier_of_the_by_product_eV": {"r²SCAN+rVV10": 0.17, "rev-vdW-DF2": 0.13, "optB88-vdW": 0.22, "HSE06-D3(BJ)": 0.15, "spread": "0.09 eV (53%)"}, "vibrations": "estimated", "log10_prefactor_per_second_at_250_C": 11.6, "notes_on_the_results": {"doubts": ["Its saddle wasn't followed down to the reactants and the products."]}}, "log10_rate_of_the_fastest_reaction_per_site_per_second": {"r²SCAN+rVV10": [-15.0, -12.6, -10.9], "rev-vdW-DF2": [-15.2, -12.7, -11.0], "optB88-vdW": [-11.2, -9.4, -8.2], "HSE06-D3(BJ)": [-19.2, -15.8, -13.5], "spread": [8.0, 6.4, 5.3]}, "other_reactions": [{"equation": "O–H* + Ru(tmm)(CO)₃ → O–Ru(CO)₃(tmm·H)*", "doubts": ["Some of these results are doubtful; see the notes after them."], "notes_on_the_results": {"doubts": ["At 250 °C its product mostly falls back.", "Other bonds changed too, or an inhibitor was pushed up, and the energies include that."]}}]}, "SiO₂": "It wasn't calculated, since this layer isn't shown to stay at any of these temperatures, by any of the methods."}, "comparison": {"about": "These are calculated steps on ideal slabs, and no forecast of whether or where a film grows, even where the methods agree. A rule that we built on such steps called 22 of 50 published cases of selective deposition rightly (44%), where always saying “no selectivity” gets 25. What follows comes from the same states as the rates above. The precursor's uptake is how often an empty site gains it for at least a second. Where the bound molecule stays that long, every collision is assumed to count, less any that a calculated saddle before that state turns back. Otherwise it's the collisions times the chance of its likeliest reaction that leaves its central atom there. It has a range where a product can fall back or carry that atom off, or where the whole molecule, if it ignored its neighbours, would fill most sites but leaves within a second, as the further step that uses that state up takes a second or no time. Where r²SCAN+rVV10 has a by-product leave within that second, its calculated exit is the further step, and gives no range. By our own criterion the inhibitor stays where a lone molecule takes the layer's form within 100 s at 100 Pa, and then can't return to the gas within a second. A form that loses an H to a metal, or an acidic one to a bare metallic nitride's N or a metal's adsorbed O (whose hop to the metal is assumed), stays instead unless it's over 0.2 eV uphill in free energy, with that H adsorbed or gone as H₂ at 0.1 Pa, and always where we lack the H's energy. The layer is then taken to be complete, unless heat removes one of its molecules, or takes one over the top of a scission on a metal (other than a β hydrogen's), within a second, which may only thin it, and the precursor then has no rate. Nor has it where a form that wouldn't last crosses such a top, or loses one of two fragments other than H, sooner than it returns to the gas. Otherwise, where no form stays the surface is taken to be clean, though a few molecules may still break there, and where only another form does, whose layer wasn't calculated, the precursor has no rate. A layer is full by our own cut-off on what a further molecule gains, and a missing molecule's site is as it was before the inhibitor came. Further bonds, cross-links and reactions of a molecule's leftover ligands are left out, and only a few sorts of loss were searched. A form that has given off a by-product is assumed not to return, though on a hydroxylated oxide it might, by taking a neighbouring OH's proton.", "the_inhibitor's_fate": {"oxidised Co": {"r²SCAN+rVV10": ["reacts too slowly to stay", "reacts too slowly to stay", "reacts too slowly to stay"], "rev-vdW-DF2": ["stays", "stays", "doesn't stay but may change the face"], "optB88-vdW": ["stays", "stays", "has no known fate (its layer's energies and a lone molecule's disagree)"], "HSE06-D3(BJ)": ["reacts too slowly to stay", "reacts too slowly to stay", "reacts too slowly to stay"]}, "SiO₂": {"r²SCAN+rVV10": ["reacts too slowly to stay", "reacts too slowly to stay", "reacts too slowly to stay"], "rev-vdW-DF2": ["reacts too slowly to stay", "reacts too slowly to stay", "reacts too slowly to stay"], "optB88-vdW": ["reacts too slowly to stay", "reacts too slowly to stay", "reacts too slowly to stay"], "HSE06-D3(BJ)": ["reacts too slowly to stay", "reacts too slowly to stay", "reacts too slowly to stay"], "ωB97M-V": ["reacts too slowly to stay", "reacts too slowly to stay", "reacts too slowly to stay"]}}, "log10_of_the_precursor's_uptake_on_oxidised Co_over_that_on_SiO₂": {"without the inhibitor": {"r²SCAN+rVV10": ["-4.0 to -0.3", "-3.5 to 0.7", "-2.9 to 2.7"], "rev-vdW-DF2": ["-3.5 to -2.3", "-2.0 to -0.3", "-1.0 to 2.5"], "optB88-vdW": ["-6.5 to -3.0", "-4.4 to -0.6", "-3.0 to 1.7"], "HSE06-D3(BJ)": ["-7.6 to -2.9", "-5.3 to -0.7", "-3.7 to 1.7"], "spread": [4.1, 3.3, 2.7]}}, "at_250_C": {"the inhibitor": "By r²SCAN+rVV10, on oxidised Co the inhibitor reacts too slowly to stay, and on SiO₂ it reacts too slowly to stay. On oxidised Co the inhibitor would react in about 10^4.5 s, so a longer dose or a slightly lower barrier would leave some of it. By rev-vdW-DF2 and optB88-vdW, on oxidised Co it stays.", "without the inhibitor": "By r²SCAN+rVV10, on oxidised Co the precursor is taken up by reacting (Ru(tmm)(CO)₃ → C₇H₅O₃Ru* + H*, by C–H scission, and then H₂O leaves to the gas, taking the face's OH with it), at about 10^-7 s⁻¹, or at about 10^-3 s⁻¹ if the product of another path (O–H* + Ru(tmm)(CO)₃ → O–Ru(CO)₃(tmm·H)*), which can fall back, is used up at once. On oxidised Co part of that reaction's way has no calculated top, so the rate may be too high. On oxidised Co that reaction may have an easier way than the one that is given, so the rate may be too low. On SiO₂ the precursor is taken up by reacting (O–H* + Ru(tmm)(CO)₃ → O–Ru(CO)₃(tmm·H)*), at about 10^-4 s⁻¹. Its calculated uptake is left undecided between the two by all 4 methods."}}, "run_times": {"about": "Measured hours of all the calculations that this pair draws on, most of which other records share. A card is a GPU.", "programs": ["dft", "dft", "PET-MAD-S 1.6.0", "PET-OMat-S 1.0.0", "simple-dftd3 1.7"], "r²SCAN+rVV10": {"core_hours": 1767.45, "card_hours": 2.09}, "rev-vdW-DF2": {"core_hours": 100.07}, "optB88-vdW": {"core_hours": 122.4}, "HSE06-D3(BJ)": {"core_hours": 559.04, "card_hours": 0.42}, "ωB97M-V": {"core_hours": 5.39, "card_hours": 0.28}, "searches, and other runs": {"core_hours": 653.82, "card_hours": 0.41}}}